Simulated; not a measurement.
{"what": "Modifying a surface, as before an etch: N replaced by 3 F, on AlN(10-10), with one F on each top Al and one H on each top N", "coverage": "1 exchange in the cell, which is 1.1 per nm², or 1/6 for each (1×1) cell of the unreconstructed face", "series": "The coverage changes, through 1, 2, 3, 4 and 6 in the cell.", "method": "Plane-wave PAW DFT in our DFT code, with a smooth cutoff centred on 570 eV, a Γ-centred 2×2 mesh, a dipole correction, and Gaussian smearing of 0.02 eV, extrapolated to zero. Slabs and gases were relaxed in r²SCAN+rVV10. RPBE, rev-vdW-DF2 and HSE06 are single points on the r²SCAN+rVV10 structures and lattice, and of those only rev-vdW-DF2 has dispersion. The cell keeps the untreated lattice, so a modified layer can be strained. Energies have no zero-point, thermal or spin–orbit terms, and none is a barrier. Each slab's energy had a search for lower electronic states, spin-polarised ones included (a lighter one in HSE06). Each gas is the lowest of a few shapes, in each functional's own lowest spin, which needn't be the measured ground state.", "starting_surface": "Al₄₈F₁₂H₁₂N₄₈, over 92.6 Å². The slab was cut from the bulk crystal, with 4 bilayers and the same ending on its back. That and the lowest 2 bilayers are held. The best arrangements from annealing with the learned potential PET-MAD-S were at most 0.01 eV lower in DFT.", "search": "Basin hopping with short anneals, on the learned potentials PET-MAD-XS and PET-MAD-S (1.6), which have no spin, tried 5,310 structures, with the added atoms on the surface, in its bonds and beneath it. The lowest structures on like materials and at a neighbouring coverage (after a further search) were also tried here, first on a learned potential. The structure shown was missed by this coverage's own search, and found by a further search from a neighbouring coverage's lowest. The surface's own atoms could move, but none was added or lost beyond the exchange, which fixes only the net composition. A structure didn't count if a molecule had come off, if two like added atoms had bonded, if one lay among the held atoms, or if it stood over 6 Å above the starting top. DFT calculated 10 of them and relaxed 7, with PET-MAD-S choosing the optimiser's steps. The lowest in this cell needn't be the real surface's form, nor one that it can reach.", "known_errors": "This surface's values haven't been checked against measurements. On elemental metals, r²SCAN+rVV10 overbound 14 measured adatoms by a mean 12% of their bonds (0.41 eV), and RPBE erred by 5%. Against nine measured enthalpies of reactions among main-group gases, the bare electronic energies were off by a mean 2% (0.16 eV) in r²SCAN+rVV10, 8% in RPBE, 5% in rev-vdW-DF2 and 2% in HSE06. Against four of tungsten's fluorides, which also lack spin–orbit coupling, r²SCAN+rVV10 overbound by a mean 7% (0.9 eV). Removal energies haven't been checked against measurements, and aren't etch rates. They can jump by several eV between coverages, with how well the hole heals. Of about 1,600 whose remaining atoms another calculation also reached, a fifth were over 10% lower with the rest in its lowest known form. RPBE's removal energies can be far below the others'. In one test each on Si, TiN and HfO₂, relaxing the slabs in RPBE at its own volume raised them by 1, 5 and 19% (up to 0.65 eV), which closed under a fifth of that difference. A second search, twice as hard and from another seed, ended over 0.05 eV a cell above or below the first in 3 of 78 plain overlayers, and in 33 of 76 rebuilt layers. Those 33 differed by a median 3% of the mean reaction energy (0.04 eV), and four by over 10%. On the same structures and one k-point, VASP differed from our DFT code by a mean 0.7% in both 173 reaction energies (0.01 eV) and 100 removal energies (0.03 eV). Lower structures can still have been missed. A rebuilt layer's shift of levels depends on the structure that its search ended in, which all the methods share. In 76 such layers a second search moved it by a mean 22% (0.24 eV) in r²SCAN+rVV10, and by up to 2 eV, with a change of sign. It moved 78 plain overlayers' shifts by a mean 4%, and seven of those by 0.05 to 0.5 eV.", "lowest_structure_in_r²SCAN+rVV10": "Back bonds broken in the cell, besides those of the atoms that were exchanged: 2. Added atoms that lie beneath a neighbour: 1. Atoms other than H, N, O, S and halogens that lie over 1.2 Å from the starting places that they best match: 1 Al (up to 4.0 Å; 1 lifted by over 1.5 Å, and at most 2.7).", "reaction_energies_eV (negative is downhill)": [{"reaction": "N(surface) + 3 HF(g) → 3 F(surface) + NH₃(g)", "mean_from_the_starting_surface": {"r²SCAN+rVV10": -2.36, "RPBE": -1.83, "rev-vdW-DF2": -2.07, "HSE06": -1.97}, "methods_on_its_sign": "they agree"}, {"reaction": "N(surface) + 3/2 F₂(g) → 3 F(surface) + 1/2 N₂(g)", "mean_from_the_starting_surface": {"r²SCAN+rVV10": -9.8, "RPBE": -9.12, "rev-vdW-DF2": -9.36, "HSE06": -9.58}, "methods_on_its_sign": "they agree"}], "taking_off_an_atom": {"about": "The energy to take one atom of the surface into the gas, alone or with ligands from within 5 Å. PET-MAD-S ranked up to 12 unlike atoms that have enough within that reach, mostly with only their own and the nearest others, and DFT relaxed what the easiest of those left behind. That had no further search, so each value is an upper bound on its reaction's energy in this cell. A lone atom was taken from a modified site. Bonds and moves are net changes, since a like atom can drop into the hole. Only these products were tried.", "from_this_surface": [{"leaves_as": "AlF₃(g)", "its_unpaired_electrons_in_r²SCAN+rVV10": 0, "energy_eV": {"r²SCAN+rVV10": 1.92, "RPBE": 0.83, "rev-vdW-DF2": 1.58, "HSE06": 1.4}, "methods_on_the_sign": "they agree", "bonds_cut": {"Al–F": 1}, "its_ligands": "It had 3 of its 3 ligands already.", "atoms_tried": 6, "largest_move_of_the_rest_Å": 0.14}]}, "the_modified_layer": {"about": "All in r²SCAN+rVV10, as means over each group. For the surface's own atoms, two numbers are the values before and after the modification. Bonds are judged by distance. A back bond joins two of the starting surface's atoms, other than H and terminal groups, and counts as broken once it's 25% longer or another atom has gone into it. ICOHP (more negative for a stronger covalent bond, and not a bond energy) and the bond order ICOBI come from our DFT code's own, still provisional projection, and compare only between bonds of the same elements. Bader's charges are left out where their basins are in doubt. Löwdin's depend on the projection, and show only trends. The starting surface already has atoms like the added ones, so which count as added, here and in the structure, goes only by matching their places, and differs from the net change. That also counts any contact that has only slipped across our limit for a bond, with hardly a move.", "added_atoms": [{"atoms": "1 F, bonded to 2 Al", "height_over_those_Å": 0.63, "Bader_charge_e": -0.94, "Löwdin_charge_e": -0.43, "F–Al": {"length_Å": 1.792, "ICOHP_eV": -5.3, "ICOBI": 0.39}}, {"atoms": "1 F, bonded to 1 Al", "height_over_those_Å": 1.54, "Bader_charge_e": -0.87, "Löwdin_charge_e": -0.54, "F–Al": {"length_Å": 1.631, "ICOHP_eV": -7.61, "ICOBI": 0.67}}, {"atoms": "1 F, bonded to 1 Al, with at least one of those over 0.6 Å above it", "height_over_those_Å": -0.62, "Bader_charge_e": -0.88, "Löwdin_charge_e": -0.55, "F–Al": {"length_Å": 1.668, "ICOHP_eV": -7.0, "ICOBI": 0.57}}], "net_change_in_the_count_of_F_atoms, by_their_bonds_to_atoms_other_than_H": {"F with 1": 1, "F with 2": 2}, "lowest_and_highest_added_atom_over_the_starting_top_Å": [-1.86, 2.65], "mean_distance_to_the_nearest_like_added_atom_Å": {"F": 2.77}, "the_surface's_atoms": [{"atoms": "2 Al, bonded to 1 F of the added atoms", "rise_Å": -0.04, "Bader_charge_e": [2.51, 2.53], "change_of_Löwdin_charge_e": 0.08, "back_bonds_an_atom": {"before": 4.0, "kept": 3.0, "lost_in_the_exchange": 1.0}, "kept_back_bonds": {"to": "N", "length_Å": [1.882, 1.86], "ICOHP_eV": [-5.63, -5.9], "ICOBI": [0.607, 0.635]}}, {"atoms": "1 lifted Al, bonded to 2 F of the added atoms", "rise_Å": 2.66, "Bader_charge_e": [2.53, 2.62], "change_of_Löwdin_charge_e": 0.38, "back_bonds_an_atom": {"before": 3.0, "kept": 0.0, "broken": 2.0, "lost_in_the_exchange": 1.0}}], "broken_back_bonds_in_the_cell": 2}, "levels_eV": {"about": "The edges are the highest filled and lowest empty levels on the mesh, from the vacuum over the top face. The whole slab's are often states of its untreated back, so the upper half's take only levels with a third or more of their weight above about the starting slab's middle, and can jump by 1 eV or more as a level crosses that share. They are a thin slab's, which may be surface states, and aren't the bulk's ionisation energy or electron affinity.", "edges": {"r²SCAN+rVV10": {"before": {"whole_slab": [-8.54, -3.28], "upper_half": [-8.54, -3.28]}, "after": {"whole_slab": [-8.0, -3.6], "upper_half": [-8.0, -3.6]}}, "HSE06": {"before": {"whole_slab": [-9.17, -3.14], "upper_half": [-9.17, -3.14]}, "after": {"whole_slab": [-8.65, -3.46], "upper_half": [-8.65, -3.46]}}}, "rise_of_the_vacuum_level_over_the_held_atoms'_potential": {"r²SCAN+rVV10": 0.28, "RPBE": 0.29, "rev-vdW-DF2": 0.29, "HSE06": 0.28}}, "other_structures": {"others_that_r²SCAN+rVV10_relaxed_to_within_0.01_to_0.2_eV_a_cell": 3, "some_with_other_sites_or_bonds (which needn't be the next lowest)": [{"r²SCAN+rVV10_energy_above_this_one_eV_a_cell": 0.04, "added_atoms": "2 F bonded to 1 Al; 1 F bonded to 2 Al. Broken bonds of the surface's own: 2."}, {"r²SCAN+rVV10_energy_above_this_one_eV_a_cell": 0.8, "added_atoms": "3 F bonded to 2 Al. Broken bonds of the surface's own: 0."}]}, "structure": {"about": "Relaxed in r²SCAN+rVV10, in Cartesian Å, and without its 72 deepest atoms.", "cell": [[10.556, 0.0, 0.0], [-4.685, 8.773, 0.0], [0.0, 0.0, 32.0]], "added": ["F 1.29 7.45 16.73", "F 3.09 6.92 14.57", "F 1.95 6.16 12.22"], "others": ["Al 1.54 6.97 15.19", "F 0.73 5.64 14.60", "F 0.85 8.28 14.13", "F -1.79 6.92 14.12", "F 8.22 0.97 14.11", "F 0.57 2.38 14.10", "F 6.03 5.29 14.08", "H 4.58 7.76 13.46", "H 4.23 1.97 13.45", "H -0.78 4.92 13.45", "H 1.49 0.52 13.44", "H 6.96 3.42 13.44", "Al 0.19 2.91 12.57", "Al -2.15 7.30 12.54", "Al 5.65 5.80 12.54", "Al 8.02 1.44 12.53", "N 4.40 1.66 12.50", "N 4.80 7.50 12.49", "N -0.69 4.58 12.48", "N 1.66 0.20 12.48", "Al 5.29 0.01 12.48", "N 7.13 3.10 12.48", "H 2.45 3.78 12.03", "Al 8.18 4.41 11.64", "Al -0.01 0.02 11.64", "N -0.89 1.68 11.64", "N 6.93 0.17 11.64", "N -3.22 6.08 11.64", "Al 5.43 3.02 11.63", "N -0.49 7.53 11.63", "Al 2.74 1.48 11.63", "Al 3.19 7.31 11.60", "N 1.80 3.11 11.59", "Al 0.31 5.85 11.58", "N 4.64 4.64 11.57", "Al 4.31 5.11 9.86", "N 8.49 3.87 9.85", "N 5.75 2.39 9.85", "N -4.41 8.26 9.85", "N 3.02 0.94 9.85", "Al 7.03 6.57 9.85", "Al -1.17 2.20 9.84", "Al 6.65 0.73 9.83", "N 0.66 5.33 9.83", "N 3.41 6.80 9.83", "Al -0.78 8.04 9.82", "Al 1.57 3.67 9.80"]}, "run_times": ["r²SCAN+rVV10 relaxation of the starting surface in our DFT code, with other functionals' single points (120 atoms): 340 s on 16 vCPUs (AMD EPYC).", "r²SCAN+rVV10 relaxations of a gas in our DFT code, with other functionals' single points, 5 runs (2 to 4 atoms): 56 to 1,851 s each on 8 vCPUs (AMD EPYC).", "relaxations with the treatment undone, on the learned potential PET-MAD-S (1.6): 135 s on 16 vCPUs (AMD EPYC 9755).", "HSE06 single points in our DFT code, from r²SCAN+rVV10's states (120 atoms): 634 s on 32 vCPUs (AMD EPYC 9755).", "basin hopping on the learned potentials PET-MAD-XS and PET-MAD-S (1.6), 5 runs (122 atoms): 1,179 to 2,090 s each on 16 vCPUs (AMD EPYC, Intel Xeon).", "r²SCAN+rVV10 relaxations of a coverage's candidates in our DFT code, with other functionals' single points, 2 runs (122 atoms): 746 to 2,148 s each on 16 vCPUs (Intel Xeon, Intel Xeon 6975P-C).", "relaxations with a learned potential, and not DFT, 4 runs (122 atoms): 1 to 2 s each on one shared H100.", "r²SCAN+rVV10 relaxations of the surfaces that products leave behind, in our DFT code, with other functionals' single points (118 atoms): 438 s on 16 vCPUs (Intel Xeon 6975P-C).", "HSE06 single points in our DFT code, from r²SCAN+rVV10's states (122 atoms): 40 s on one H100."]}